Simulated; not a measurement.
{"film": "amorphous In–Ga–Zn oxide (In:Ga:Zn = 4:2:3)", "defect": "one F in place of an O", "series": "F atoms in place of O in amorphous In–Ga–Zn oxide (In:Ga:Zn = 4:2:3), from site to site", "method": "Plane-wave PAW DFT in our DFT code, at the one k-point (¼, ¼, ¼) and at the film's own fixed lattice. r²SCAN found the structures, with the middle of a smooth cutoff at 330 eV in the searches and then at 540 eV. HSE06, DD-PBE0 and HISS are single points at those structures, at 510 eV. DD-PBE0 has 1/ε∞ = 0.267 of exact exchange, by the film's calculated ε∞, and HISS is a double range-separated hybrid. An even number of electrons was relaxed without spin, and then tested for a lower magnetic state in r²SCAN, but not in the hybrids. \"HSE06, relaxed\" is no single point, but has each structure converged again in HSE06. At each charge DFT relaxed starting structures about the site. Where a first round of those gave a form of the wanted sort, with an even number of electrons, a learned potential proposed more. The lowest form of that sort was taken, which needn't be the lowest in the cell. Where hops were searched, it then settled, step by step, into any lower minimum that it reaches with its charge kept, either over less than 0.2 eV or, if that minimum is no hop away, by a way no higher than its lowest hop. The film wasn't annealed about it. At +1 it's the ion F⁻ at the chosen O's site, or within 2.5 Å of it. At −1, r²SCAN searched for a form that traps two further electrons on metals, of which one lies within 4.2 Å of that site or of the ion. Where there is none, or the level (+1/−1) lies over the conduction edge, it's a shallow donor as far as this search shows, and any such trap is at most metastable. Its starts had the ion at or beside its site, so that form and level are for an ion that has had no time to diffuse away. Parting into a neutral vacancy and a distant ion is often lower, and is estimated apart, where both were calculated. That adds the vacancy's formation energy to that of the added ion that is its cell's lowest in r²SCAN, with no interaction or barrier. Charge 0 wasn't searched, since all three traps of one electron that we tested gave it to the band in a larger cell. A formation energy has the Fermi level at the same method's conduction edge, counts F from ½F₂ and O from ½O₂ at rest, and has Kumagai and Oba's correction for a charge's images. A level (q/q′) is the Fermi level at which those charges' lowest forms tie. Unless they say otherwise, levels are counted from the same method's conduction edge in the perfect cell, with its atoms at rest, so a positive one is in the band. The valence edge is that cell's highest filled level, and a level under it means that the holes would rather be in the band. Two charges' forms may lie at different places, and what is calculated from both then includes the energy of that move. The edges are from a 2×2×2 mesh through Γ. Electrons that spread over more than a quarter of the atoms are the band's, and give no value. Atoms' charges and spins, lengths and harmonic wavenumbers are r²SCAN's, the last with all but the defect's own atoms held. A free energy adds the ideal gases, those atoms' modes and an O₂'s spin states, less the chosen O's three modes for each O of the film that those atoms include or replace, and no other change in the film's vibrations or edges. To see whether the glass itself had relaxed, each of r²SCAN's forms was undone and relaxed, which can miss a gain. A form one hop away wasn't, and may include one. It's the end of a hop that was recorded, and others may end lower. In, Ga and Zn count as bonded to O, F or N within 2.65, 2.35 and 2.5 Å, and to Cl within 0.35 more. Two anions are bonded within 2.1 Å, or 2.3 with Cl. A metal's count of O leaves out an added O₂. Its bond to O is broken or made if it passes that length by 0.15 Å on both sides. Coordinates are in Å from the middle of the defect's anions, or from the O that has most of a lone hole, as are a form's distances to the chosen site and to other forms. The film's change leaves out any atom that is added or taken out, with its bonds.", "film's_making": "The film is modelled by 6 cubic, periodic and stoichiometric cells of 168 atoms, with no surface and no hydrogen of their own. A learned potential cooled each from a melt, at 10 K/ps from 1,900 to 700 K, at no pressure. 2 more of this film's cells were dropped for beginning to crystallise. r²SCAN relaxed the cells to zero pressure, though a cube keeps a shear stress of about 1 GPa, and aged them: it put a vacancy (neutral, and +2) or a proton at each O, or a hydride beside each metal atom, relaxed, undid that and relaxed again, and kept any form that was over 0.04 eV lower with no O–O or metal–metal bond. A wider search can still find lower ones. A sputtered or ALD film isn't made so, and its structure may differ.", "known_errors": "At 30 sites of ten such defects in three compositions, r²SCAN's search was repeated with up to twice the starts and other random shakes. Of their 55 forms, 51 kept their energy within 0.05 eV. The other four differed by 0.3 to 0.5 eV (20 to 35% of r²SCAN's mean gap), two each way, so a search can miss a lower form. The two that fell were among the five traps beside F or Cl, so the level (+1/−1) may well be too high, there by 0.15 eV. In cells four times as large, relaxed again in r²SCAN at the lower cutoff and with no new search, 55 formation energies moved by 0.13 eV, and 39 levels by 0.12 (root mean squares; both about 9% of that gap). Those of charged added O, of two holes and of two trapped electrons moved by up to 0.5. At the same structures, 16 r²SCAN levels differed in VASP by 0.04 eV, and 47 formation energies by 0.08 (root mean squares; 3 and 6% of that gap). From each method's conduction edge, 27 two-electron levels of added O, and of N, F or Cl in an O's place, lay on average 0.60 eV higher in r²SCAN than in the RPA with G₀W₀'s edge, and 0.42 higher in HSE06 (20 and 14% of G₀W₀'s gap). DD-PBE0's and HISS's differed from the RPA's by 2 and 4% of it (root mean squares).", "lab_check": "No energy or level of this defect in an amorphous film was compared with a measurement, so those and their trends with composition are unchecked. In crystals, the enthalpies of making ZnF₂ and GaF₃ from their metals' oxides and F₂, with O₂ given off, were compared with measured ones, at 298 K and with r²SCAN's harmonic modes. HSE06's were 2.5% off (0.05 eV for each F; a root mean square), within our bar of 0.2 eV, r²SCAN's and DD-PBE0's 3%, and HISS's 6%. In crystalline In₂O₃ and ZnO, r²SCAN's search found no form that traps further electrons. That agrees with measured films of In₂O₃ and (Mg,Zn)O, in which F is a shallow donor, though most of their F gives no carrier. HSE06's gap of amorphous InGaZnO₄ is 21% under measured ones, and DD-PBE0's and HISS's are 8 to 9% over.", "cell": {"atoms": "In32 Ga16 Zn24 O96", "side_Å": 12.93, "film's_density_g/cm³": 6.04}, "site": "cell 2, site 107 (InGaZn2), an O that was chosen at random, apart from its cell's others", "that_O_in_the_perfect_film": {"its_metals_(and_how_many_O_each_has)": "Ga at 1.88 Å (4 O), Zn at 2.05 Å (4 O), Zn at 2.06 Å (5 O), In at 2.41 Å (5 O)", "Bader_charge_e": -1.31, "electron's_potential_energy_over_the_mean_at_O_eV": -0.72, "atoms_within_3.5_Å_of_it_xyz": "O 0.00 0.00 0.00; Ga 0.26 1.48 1.13; Zn 0.97 0.51 -1.74; Zn 1.63 -1.22 0.31; In -2.21 -0.94 -0.18; O -0.51 1.01 2.73; O -2.12 -0.37 -2.20; O 0.63 -1.77 2.44; O 2.69 -0.51 -1.42; O 2.05 1.93 1.31; O 0.84 2.48 -1.71; O -2.24 -1.08 1.93; O -0.55 3.07 0.65; Ga -0.76 -0.74 3.04; O 1.43 -2.86 -0.72; O 0.56 -0.16 -3.44"}, "cell's_gap_eV": {"r²SCAN": 1.25, "HSE06": 2.36, "DD-PBE0": 3.23, "HISS": 3.31, "HSE06, relaxed": 2.39}, "calculated_static_permittivity_in_the_correction": 13.1, "charges": [{"charge": "+1", "starting_structures": "35", "it_is": "a fluoride ion", "its_anions": [{"atom": "F", "its_metals_(and_how_many_O_each_has)": "Ga at 1.93 Å (3 O), Zn at 2.13 Å (4 O), Zn at 2.15 Å (3 O)", "Bader_charge_e": -0.79}], "from_the_chosen_site_Å": 0.32, "film's_change": {"furthest_move": "In by 1.43 Å", "move_over_0.5_Å": "1 In and 1 O", "bonds_broken": "2 In–O", "bonds_made": "2 In–O and 1 Ga–O"}, "atoms_within_3.5_Å_xyz": "F 0.00 0.00 0.00; Ga 0.06 1.49 1.24; Zn 1.54 -1.45 0.23; Zn 0.85 0.43 -1.93; O -0.92 0.80 2.58; O 1.86 1.77 1.28; O 2.42 -0.68 -1.50; O 0.61 2.33 -1.78; O 0.40 -1.94 2.28; O -0.77 2.96 0.56; Ga -1.06 -0.98 2.84; O 1.19 -3.04 -0.78; O -2.60 -1.37 1.86; O 0.22 -0.42 -3.46", "its_own_atoms'_wavenumbers_cm⁻¹": [377, 256, 234], "formation_energy_eV": {"r²SCAN": -0.66, "HSE06": -0.42, "DD-PBE0": -0.06, "HISS": -0.05, "HSE06, relaxed": -0.37}, "of_which_the_images'_correction_in_r²SCAN_eV": 0.1, "to_add_for_a_free_energy_eV": {"against": "1 bar of F₂ and 0.2 bar of O₂", "100 °C": -0.06}}, {"charge": "−1", "starting_structures": "48, of which 32 shared their charge with a band, or had no bond to hold it", "it_is": "a fluoride ion, with two electrons trapped near it", "its_anions": [{"atom": "F", "its_metals_(and_how_many_O_each_has)": "In at 2.10 Å (4 O), Ga at 2.33 Å (3 O), Zn at 2.44 Å (3 O)", "Bader_charge_e": -0.82}], "trapped_electrons": {"of_the_highest_filled_level": "Ga with 3 O has 18% (and gains 0.60 e), Zn with 3 O has 15% (and gains 0.37 e), Zn with 3 O has 9% (and gains 0.16 e)", "closest_of_those_metals": "Zn–Zn at 2.54 Å, against 2.76 in the perfect film"}, "from_the_chosen_site_Å": 1.51, "film's_change": {"furthest_move": "Zn by 1.19 Å", "move_over_0.5_Å": "1 Zn and 4 O", "bonds_broken": "1 In–O and 3 Zn–O", "bonds_made": "1 In–O and 2 Zn–O"}, "atoms_within_3.5_Å_xyz": "F 0.00 0.00 0.00; In -1.22 -1.69 0.19; Ga 1.64 0.75 1.49; Zn 2.17 -0.07 -1.11; O 0.69 2.38 1.08; In 0.11 2.63 -0.97; O -1.30 -1.45 -2.03; O -0.70 1.46 -2.47; O -2.98 -0.54 -0.16; O -0.95 -1.75 2.32; O 2.10 1.89 -1.29; O 0.76 0.39 3.10; In -2.47 0.36 -2.10; O 1.70 -0.77 -2.82; Zn 3.02 -1.50 0.81", "its_own_atoms'_wavenumbers_cm⁻¹": [374, 181, 132], "trapped_electrons'_Kohn–Sham_level_from_the_conduction_edge_eV": {"r²SCAN": -0.44, "HSE06": -1.07, "DD-PBE0": -1.86, "HISS": -1.61, "HSE06, relaxed": -1.09}, "formation_energy_eV": {"r²SCAN": 1.0, "HSE06": 0.8, "DD-PBE0": 0.43, "HISS": 0.53, "HSE06, relaxed": 0.75}, "of_which_the_images'_correction_in_r²SCAN_eV": 0.12, "to_add_for_a_free_energy_eV": {"against": "1 bar of F₂ and 0.2 bar of O₂", "100 °C": -0.09}}], "between_the_charges'_forms_in_r²SCAN_Å": {"+1 and −1": 1.7}, "levels_from_the_conduction_edge_eV": {"(+1/−1)": {"r²SCAN": 0.83, "HSE06": 0.61, "DD-PBE0": 0.25, "HISS": 0.29, "HSE06, relaxed": 0.56}}, "stablest_of_these_charges_at_the_conduction_edge,_before_any_hop": {"r²SCAN": "+1", "HSE06": "+1", "DD-PBE0": "+1", "HISS": "+1", "HSE06, relaxed": "+1"}, "those_methods_agree_on_it": true, "formation_energy_of_this_site's_bare_vacancy,_before_any_settling_elsewhere,_by_charge_eV": {"+2": {"r²SCAN": 3.98, "HSE06": 4.4, "DD-PBE0": 5.18, "HISS": 5.69, "HSE06, relaxed": 4.47}, "0": {"r²SCAN": 4.11, "HSE06": 3.97, "DD-PBE0": 4.01, "HISS": 4.38, "HSE06, relaxed": 3.95}}, "energy_of_filling_it_from_½F₂,_with_electrons_at_the_conduction_edge_eV": {"from charge 0 to +1": {"r²SCAN": -4.77, "HSE06": -4.38, "DD-PBE0": -4.07, "HISS": -4.43, "HSE06, relaxed": -4.32}, "from charge +2 to +1": {"r²SCAN": -4.64, "HSE06": -4.82, "DD-PBE0": -5.24, "HISS": -5.74, "HSE06, relaxed": -4.84}}, "if_it_parts_into_that_vacancy_and_a_distant_ion": {"added_ions_compared_in_this_cell": 2, "formation_energy_of_the_lowest_at_−1_eV": {"r²SCAN": -3.22, "HSE06": -3.15, "DD-PBE0": -3.54, "HISS": -3.75, "HSE06, relaxed": -3.17}, "its_sum_with_the_neutral_vacancy's_eV": {"r²SCAN": 0.89, "HSE06": 0.82, "DD-PBE0": 0.46, "HISS": 0.63, "HSE06, relaxed": 0.78}, "that_sum_over_the_searched_form_at_−1_eV": {"r²SCAN": -0.11, "HSE06": 0.02, "DD-PBE0": 0.03, "HISS": 0.1, "HSE06, relaxed": 0.03}, "level_(+1/−1)_with_that_sum,_from_the_conduction_edge_eV": {"r²SCAN": 0.77, "HSE06": 0.62, "DD-PBE0": 0.26, "HISS": 0.34, "HSE06, relaxed": 0.58}}, "notes": ["At charge −1, in r²SCAN, the highest filled level lies within 0.55 eV of the conduction edge, so in a larger cell the band may take its electrons.", "In r²SCAN, HSE06, DD-PBE0, HISS and relaxed HSE06 it's a shallow donor here, unless the ion can leave its site behind, and this form at −1 is at most metastable."], "note_on_the_runs": "A run of rough relaxations has up to four, with the time of all and the steps of the longest.", "run_times": ["rough r²SCAN relaxations of a search, in our DFT code, 39 runs (168 atoms): 81 to 3,637 s each on 4 vCPUs (AMD EPYC, Intel Xeon).", "relaxations with a learned potential, and not DFT (168 atoms): 7 s on one shared H100.", "r²SCAN relaxation and single point, in our DFT code, 3 runs (168 atoms): 190 to 543 s each on 8 vCPUs (AMD EPYC, Intel Xeon).", "single points in HSE06, DD-PBE0, HISS, with the search for lower states, in our DFT code, 2 runs (168 atoms): 42 to 63 s each on one H100.", "HSE06 relaxation and single point, in our DFT code, 2 runs (168 atoms): 33 s each on one H100.", "r²SCAN force constants by finite differences, in our DFT code, 3 runs (168 atoms): 247 to 438 s each on 8 vCPUs (AMD EPYC, Intel Xeon).", "the molecule F₂ in each method, with its modes, in our DFT code (2 atoms): 270 s on 8 vCPUs (AMD EPYC).", "the molecule O₂ in each method, in our DFT code (2 atoms): 291 s on 8 vCPUs (AMD EPYC).", "rough r²SCAN relaxations of a search, in our DFT code (168 atoms): 41 s on 8 vCPUs (AMD EPYC).", "single points in HSE06, DD-PBE0, HISS, with the search for lower states, in our DFT code (168 atoms): 38 s on one H200.", "HSE06 relaxation and single point, in our DFT code (168 atoms): 31 s on one H200.", "single points in r²SCAN, HSE06, DD-PBE0, HISS, with the search for lower states, in our DFT code (168 atoms): 125 s on one H200.", "single points in HSE06, with the search for lower states, in our DFT code (168 atoms): 36 s on one H200."]}